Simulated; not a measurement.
{"formula": "GdFe2GeP", "space_group": "I4mm", "property": "Mössbauer parameters", "of": {"nucleus": "155Gd"}, "method": {"name": "r²SCAN", "program": "dft", "known_error": "In our tests its isomer shifts missed 17 measured ones by 0.02 mm/s on average, of a range of 0.7."}, "notes": ["The parameters are for atoms at rest. Velocities are for the γ ray of 86.5 keV. The coupling is eQVzz, for the ground level's tabulated quadrupole moment Q of +1270 mb (Stone, IAEA, INDC(NDS)-0833, 2021).", "The isomer shift is against a source in SmPd₃, from the density at the nucleus by a straight line that is fitted to the measured shifts of 17 sites. Thirteen of those sites are in closely related silicides, and none is in an oxide. In our tests on three metals, Vzz was 0.4 to 1.6 times the measured one.", "Spin–orbit coupling is left out, which can move the gradients at and beside Gd. In our tests it moved some heavy elements' by next to nothing, and Bi's in Bi₂Se₃ by over half.", "The gradients are those of the magnetic state, whose order, uneven filling of the orbitals or slight distortion can give a site a gradient or an asymmetry that the structure's symmetry forbids.", "The remaining notes are on the crystal's structure and ground state.", "r²SCAN puts the magnetic metals Cr, Fe and Co too low in energy beside many of their compounds, so one that has been made can seem unstable, most of all where that element is among its competing phases.", "r²SCAN can give a metal moments that are too large, or that the real one lacks, and can choose the wrong order."], "caution": "The crystal's structure or ground state is in some doubt; see the notes after the results.", "values": {"sites": {"Gd": {"isomer_shift_mm_per_s": 0.58, "quadrupole_coupling_mm_per_s": -3.32, "Vzz_1e21_V_per_m2": -7.54, "asymmetry": 0.35, "Vzz_axis": "along c"}}}, "structure": {"cell": {"a": 3.938, "c": 10.166}, "sites": [["Gd", "2a", 0, 0, 0], ["Fe", "4b", 0, 0.5, 0.2373], ["Ge", "2a", 0, 0, 0.3719], ["P", "2a", 0, 0, 0.6239]], "relaxed_in": "r²SCAN", "starting_structure": "a calculated one from the Open Quantum Materials Database"}, "ground_state": {"method": "r²SCAN", "program": "dft", "energy_above_hull_meV_per_atom": 119, "magnetic_order": "antiferromagnetic"}, "notes_on_the_results": {"notes": ["No hyperfine field is given, since in our tests at Eu and Gd its contact part was 3 to 8 times the whole measured field.", "The remaining notes are on the crystal's structure and ground state.", "In its magnetic order, a distortion strains the crystal by up to 1.5% and shifts atoms by up to 0.01 Å, which is averaged out in the structure that is given."]}, "run_times": {"this_property": ["r²SCAN single point with electric field gradients, 2 runs (10 atoms, spin-polarised): 5.4 min (1,320 k-points) and 9.6 min (2,730 k-points) on 16 vCPUs (Intel Xeon)."]}}